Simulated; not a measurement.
{"formula": "Fe2B7", "space_group": "Pbam", "property": "surface energy and work function", "of": {"face": "(1 0 0)", "termination": "Fe, with 3 B at 0.24 Å beneath it as cut"}, "method": {"name": "r²SCAN on a slab", "program": "dft", "known_error": "In our r²SCAN tests on four faces of Fe and Ni, work functions were 0.25 to 1.0 eV too low, and Fe's mean surface energy matched measurement; other magnets' are untested."}, "notes": ["Those differ slightly, which adds to the error of any difference between the runs, and can by itself fail a check.", "The slab was started in the crystal's magnetic order, and no other was tried at the face.", "The surface stress is rough: in our test on one face of a metal, it went from 0.8 to 1.9 N/m with the mesh and the thickness.", "The moments are sizes, for each element's outermost atoms, however deep those lie. Each is within a sphere whose radius is about 0.4 of its atom's shortest bond, so a change in that bond at the face changes the value by that alone.", "The cut breaks 32.9 Fe–B (1.97 to 2.27 Å), 20.5 B–B (1.71 to 1.91 Å) and 8.2 Fe–Fe (2.60 Å) bonds per nm², for the two new faces together.", "The slab is bare and stoichiometric. A learned potential (PET-OMat) chose its cut and starting positions, from which r²SCAN relaxed it. A reconstruction may have been missed, and no other thickness was tried.", "The remaining notes are on the crystal's structure and ground state.", "The measured crystal that matches it was made under high pressure, and may be only metastable at normal pressure.", "r²SCAN puts the magnetic metals Cr, Fe and Co too low in energy beside many of their compounds, so one that has been made can seem unstable, most of all where that element is among its competing phases.", "r²SCAN can give a metal moments that are too large, or that the real one lacks, and can choose the wrong order."], "caution": "The crystal's structure or ground state is in some doubt; see the notes after the results.", "values": {"surface_energy_J_per_m2": 3.42, "work_function_eV": 5.38, "tensile_surface_stress_averaged_over_directions_N_per_m": 5.3, "outer_atoms_move_out_from_slab_middle_A": {"Fe": -0.27}, "moment_within_spheres_of_topmost_atoms_μB": {"Fe": 1.82}, "their_moment_within_spheres_in_the_crystal_μB": {"Fe": 1.21}}, "structure": {"cell": {"a": 10.579, "b": 16.985, "c": 2.867}, "sites": [["Fe", "4g", 0.0319, 0.2216, 0], ["Fe", "4g", 0.11, 0.9667, 0], ["Fe", "4h", 0.1784, 0.6215, 0.5], ["Fe", "4h", 0.2336, 0.3843, 0.5], ["B", "4g", 0.0573, 0.5537, 0], ["B", "4g", 0.1004, 0.4451, 0], ["B", "4g", 0.1383, 0.838, 0], ["B", "4g", 0.1444, 0.7195, 0], ["B", "4g", 0.2078, 0.1792, 0], ["B", "4g", 0.2125, 0.2884, 0], ["B", "4g", 0.2116, 0.5223, 0], ["B", "4h", 0.0254, 0.3992, 0.5], ["B", "4h", 0.0375, 0.0478, 0.5], ["B", "4h", 0.0445, 0.7008, 0.5], ["B", "4h", 0.0533, 0.8685, 0.5], ["B", "4h", 0.1082, 0.302, 0.5], ["B", "4h", 0.124, 0.1404, 0.5], ["B", "4h", 0.194, 0.0367, 0.5]], "relaxed_in": "r²SCAN", "starting_structure": "a measured one from the Crystallography Open Database", "slab": {"atoms": 72, "thickness_A": 10.6, "surface_cell": {"a": 2.87, "b": 16.98, "gamma": 90.0}}}, "ground_state": {"method": "r²SCAN", "program": "dft", "energy_above_hull_meV_per_atom": 15, "magnetic_order": "antiferromagnetic", "kind_of_order_is_decided_in_this_method": false}, "notes_on_the_results": {"notes": ["Another cut of this face gives 3.45 J/m².", "The remaining notes are on the crystal's structure and ground state.", "The magnetic order is undecided, since the lowest states are too close to rank with confidence.", "Against the structure on which the magnetic orders were first compared, the lowest one's relaxation shifts atoms by up to 0.10 Å."]}, "run_times": {"this_property": ["The learned potential PET-OMat, first guess at the structure, which DFT may not use (72 atoms): 25 s on 4 vCPUs (AMD EPYC).", "The learned potential PET-OMat, screening and relaxations of candidate slabs, 5 runs: from 10 s (at most 96 atoms) to 4.8 min (at most 200 atoms, 2 faces) on 16 vCPUs, summing to 11 min.", "r²SCAN relaxation in a fixed cell, 3 runs (72 atoms, spin-polarised, cell with vacuum): from 2.5 min (39 k-points, 7 steps) to 4.9 min (52 k-points, 6 steps) on 16 vCPUs (AMD EPYC), summing to 12 min.", "r²SCAN single point, 8 runs (spin-polarised): from 2.7 min (72 atoms, 76 k-points, cell with vacuum) to 16 min (144 atoms, 57 k-points, cell with vacuum) on 16 vCPUs (AMD EPYC), summing to 66 min.", "r²SCAN relaxation in a fixed cell, 2 runs (144 atoms, 26 k-points, spin-polarised, cell with vacuum): 4.1 h (6 steps) and 5.1 h (8 steps) on 16 vCPUs (AMD EPYC).", "Together these used 173 vCPU-hours.", "These runs were for 5 cuts of its faces together."]}}